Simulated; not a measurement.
{"formula": "MnPd9Sn2", "space_group": "P4/mmm", "property": "orbital make-up of the electronic states", "method": {"name": "r²SCAN, with Löwdin's projections of the states", "program": "our DFT code", "known_error": "In our tests on 61 crystals, our DFT code and VASP agreed within 0.05 eV on a centre and 1 point on a share nine times in ten, but another choice of orbitals often changes a share by 10 to 60% of itself, and typically moves a centre by 0.1 eV, or by 0.3 for an early metal's d and 0.7 for a metal's p."}, "notes": ["Our DFT code projects the states on free atoms' orbitals, made orthogonal by Löwdin's method, and our own script averages over energy, so counts and shares are approximate.", "A shell's centre is the mean energy of the middle 80% of its filled states, over all its element's atoms, and its marks are the means around their 10% and 90% points. Its count includes its share of the bonds, so a formally empty shell has one too.", "Energies are from the Fermi level, and states are counted down to −12 eV, or −17 for Sn 5s and Sn 5p. A shell may have gaps between its marks, so its centre is a mean and needn't be a level. Weight in a distant band can pull a mark far out, and the centre too.", "Densities of states are of both spins, and are converged to about 5%, except beside narrow peaks and in dips. Those at the Fermi level are averaged over about 0.1 eV, so beside a steep edge they take in its tail.", "The rest of the states lies in shells that aren't named, such as most elements' outer s, or in no orbital, as between the atoms. Most metals' empty p shells aren't projected on, so their neighbours' counts and shares take in part of that weight.", "These states are calculated without spin–orbit coupling, which would split Sn 5p.", "The remaining notes are on the crystal's structure and ground state.", "r²SCAN can give a metal moments that are too large, or that the real one lacks, and can choose the wrong order."], "structure": {"cell": {"a": 3.983, "c": 11.834}, "sites": [["Mn", "1a", 0, 0, 0], ["Pd", "1c", 0.5, 0.5, 0], ["Pd", "2e", 0, 0.5, 0.5], ["Pd", "2h", 0.5, 0.5, 0.3316], ["Pd", "4i", 0, 0.5, 0.162], ["Sn", "2g", 0, 0, 0.3291]], "relaxed_in": "r²SCAN", "starting_structure": "a calculated one from the Alexandria database"}, "values": {"filled_shells": {"Mn 3d": {"electrons_per_atom": 5.4, "centre_eV": -2.88, "lower_mark_eV": -4.5, "upper_mark_eV": -1.1}, "Pd 4d": {"electrons_per_atom": 9.4, "centre_eV": -2.67, "lower_mark_eV": -4.6, "upper_mark_eV": -0.8}, "Sn 5s": {"electrons_per_atom": 1.4, "centre_eV": -7.61, "lower_mark_eV": -9.5, "upper_mark_eV": -0.9}, "Sn 5p": {"electrons_per_atom": 2.4, "centre_eV": -4.25, "lower_mark_eV": -5.8, "upper_mark_eV": -1.4}}, "states_at_the_fermi_level_per_eV_per_atom": 0.58, "mean_states_per_eV_per_atom_in_ranges_from_the_fermi_level": {"−1.5 to 0 eV": 1.27, "−0.3 to 0 eV": 0.85, "0 to 0.3 eV": 0.36, "0 to 1.5 eV": 0.31}, "shares_at_the_fermi_level_percent": {"Pd 4d": 74, "Sn 5p": 6, "Mn 3d": 3, "Sn 5s": 3, "the rest": 15}, "states_at_the_fermi_level_per_eV_per_atom_of_its_element": {"Mn 3d": 0.2, "Pd 4d": 0.57, "Sn 5s": 0.096, "Sn 5p": 0.21}}, "ground_state": {"method": "r²SCAN", "program": "our DFT code", "energy_above_hull_meV_per_atom": 14, "magnetic_order": "ferromagnetic"}, "notes_on_the_results": {"notes": ["Within 1.5 eV of the Fermi level the density of states, per eV and atom and averaged over about 0.1 eV, is highest (1.96) at −1.30 eV. Within 1.5 eV of the Fermi level it is lowest (0.19) at +0.60 eV."]}, "run_times": {"this_property": ["Our DFT code, r²SCAN single point with density of states (12 atoms, 243 k-points, 1,734-point k-mesh for the density of states, spin-polarised): 46 s on 16 vCPUs (AMD EPYC)."]}}